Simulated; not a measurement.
{"formula": "K3Na3FeCl8", "space_group": "C2/m", "property": "magnetic ground state among collinear orders", "method": {"name": "r²SCAN+U+rVV10 (U = 2.5 eV on Fe)", "program": "dft", "known_error": "On oxides and halides with a U in our tests, it told rightly whether a magnet has a net moment or is an antiferromagnet in 158 of 184, missed measured ordered moments by 0.3 μB on average, and gave an order to 10 of 11 that really have none. Its competing phases and elements may have used any of our builds. Put on one zero, their energies agreed within 0.13 meV per atom in nine of ten, but about one magnetic run in fifty ended in another state."}, "notes": ["The moments are spins alone, and a site's is that within a sphere whose radius is about 0.4 of its atom's shortest bond.", "In our tests on five chlorides and bromides, the gap in r²SCAN with a U was up to 1.5 eV too narrow.", "With a U, an order of the d orbitals can distort a crystal far more than it really does."], "caution": "Some of these results are doubtful; see the notes after them.", "structure": {"cell": {"a": 13.929, "b": 8.042, "c": 8.441, "beta": 123.28}, "sites": [["K", "2a", 0, 0, 0], ["K", "4e", 0.25, 0.25, 0], ["Na", "2d", 0, 0.5, 0.5], ["Na", "4f", 0.25, 0.25, 0.5], ["Fe", "2c", 0, 0, 0.5], ["Cl", "4i", 0.2196, 0, 0.7018], ["Cl", "4i", 0.2602, 0, 0.2806], ["Cl", "8j", 0.0087, 0.226, 0.3009]], "relaxed_in": "r²SCAN+U+rVV10 (U = 2.5 eV on Fe)", "starting_structure": "a calculated one from the Alexandria database"}, "values": {"magnetic_order": "ferromagnetic", "kind_of_order_is_decided_in_this_method": false, "net_moment_μB_per_formula_unit": 4.0, "magnetisation_T": 0.12, "site_moments_μB": {"Fe": 3.65}, "list_of_orders": [{"order": "spins opposed in half of the Fe–Fe pairs at 8.04 Å and all at 8.44 Å", "energy_meV_per_magnetic_atom": -0.3}, {"order": "spins opposed in all of the Fe–Fe pairs at 8.04 Å and none at 8.44 Å", "energy_meV_per_magnetic_atom": -0.2}, {"order": "spins opposed in half of the Fe–Fe pairs at 8.04 Å and none at 8.44 Å", "energy_meV_per_magnetic_atom": -0.2}, {"order": "spins opposed in all of the Fe–Fe pairs at 8.04 Å and all at 8.44 Å", "energy_meV_per_magnetic_atom": -0.2}, {"order": "parallel spins", "energy_meV_per_magnetic_atom": 0}]}, "ground_state": {"method": "r²SCAN+U+rVV10", "program": "dft", "energy_above_hull_meV_per_atom": 38}, "notes_on_the_results": {"notes": ["By their coarse meshes of k-points, the list's energies can be several meV off.", "The crystal's structure is within 0.1 Å of space group R-3m.", "The crystal's relaxation began in space group R-3m with 15 atoms in the primitive cell, and didn't keep that symmetry.", "The magnetic order is undecided, since the lowest states are too close to rank with confidence. One of them has opposed spins and no net moment, and the values are for another. The spins lie 8.0 Å or more apart and hardly couple, so they would be paramagnetic at all but the lowest temperatures.", "No state is clearly lower than this one, of those found from seven collinear starts. The list's distances and energies, per Fe, are from rougher runs with fewer k-points, on the structure relaxed from parallel spins. With the full k-points, and relaxed only where that promised a gain, the best other state lies 0.3 meV per Fe lower. That is so slight that parallel spins are shown by convention. The gap depends on the order: in r²SCAN+U+rVV10 and on the same k-points, another state, with opposed spins and no net moment, has a gap that is 0.05 eV wider. The list leaves out further states, from −0.1 up.", "The electrons with a U may settle in several states, and this is the lowest that a search found in this cell. The orbitals with a U have less symmetry than the starting structure, and the atoms were free to follow."]}}